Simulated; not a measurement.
{"formula": "Cs2NaInBr4", "space_group": "P2/m", "property": "band gap", "method": {"name": "HSE06, without phonons or spin–orbit coupling, but for the values that name the coupling", "program": "dft", "known_error": "In our tests on 31 oxides and halides of Zn, Cd, Ga, In, Ge, Sn or Sb, HSE06's gap was nearly always narrower than the measured one, by 0.55 eV on average."}, "notes": ["Coordinates of k are in the reciprocal axes of the conventional cell."], "structure": {"cell": {"a": 8.284, "b": 4.707, "c": 8.266, "beta": 108.73}, "sites": [["Cs", "1a", 0, 0, 0], ["Cs", "1e", 0.5, 0.5, 0], ["Na", "1f", 0, 0.5, 0.5], ["In", "1g", 0.5, 0, 0.5], ["Br", "2m", 0.2221, 0, 0.7065], ["Br", "2n", 0.2445, 0.5, 0.2888]], "relaxed_in": "r²SCAN+rVV10", "starting_structure": "a calculated one from the Alexandria database"}, "values": {"band_gap_eV": 3.45, "gap_type": "indirect", "valence_top_at": "zone-boundary point k = (0, 0.5, 0.5)", "conduction_bottom_at": "zone-boundary point k = (0, 0, 0.5)", "least_direct_gap_eV": 3.68, "least_direct_gap_at": "zone-boundary point k = (0, 0, 0.5)", "band_gap_with_spin_orbit_eV": 3.43}, "ground_state": {"method": "r²SCAN+rVV10", "program": "dft", "energy_above_hull_meV_per_atom": 86, "band_gap_eV": 2.91, "magnetic_order": "none"}, "notes_on_the_results": {"notes": ["The gap with spin–orbit coupling is HSE06's, less the 0.02 eV that the coupling takes from the gap in r²SCAN on this structure."]}, "run_times": {"this_property": ["HSE06 single point with band energies (8 atoms, 45 k-points, bands at 8 k-points): 17 s on 16 vCPUs (Intel Xeon).", "r²SCAN single point, 2 runs (8 atoms): 9 s (32 k-points) and 9 s (120 k-points) on 4 vCPUs.", "r²SCAN single point with band energies (8 atoms, 32 k-points, bands at 90 k-points): 8 s on 16 vCPUs (Intel Xeon).", "r²SCAN single point with band energies (8 atoms, 32 k-points, bands at 51 k-points): 26 s on 4 vCPUs (Intel Xeon).", "r²SCAN+SOC single point with band energies (8 atoms, 32 k-points, with a search for the band edges over many further k-points): 11 s on 16 vCPUs (Intel Xeon).", "Together these used 13 vCPU-minutes.", "Of these, the runs added for a study of the band edges with spin–orbit coupling (methods run: r²SCAN, r²SCAN+SOC) used 8.0 vCPU-minutes.", "A calculation may also rest on runs that weren't added for it."]}}